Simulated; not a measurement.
{"material": "Ce(001) on HfO₂(101) (tetragonal zirconia structure)", "family": "metal films on ceramics with which they would react", "design": {"metal": "Ce(001)", "substrate": "t-HfO2(101)"}, "method": "The DFT code. r²SCAN+rVV10 with PAW at 450 eV, with spin where the film is Fe, Co, Ni or Cr. A film of four planes (six for Ga, Sb and Bi) is strained to share a cell with the ceramic's slab, usually of up to 140 atoms. PET-MAD picks the best of 16 placings, and DFT relaxes the ceramic's upper half and the film's two nearest planes, with the rest of the film rigid. Barriers use the bulk's HSE06 band edges. Each material's crystal, surface energy and band edges were calculated once beforehand, and aren't among a design's timed runs.", "check_against_measurements": {"summary": "This method failed its check. On 45 pairs that would react, changes in the work of adhesion were 1.3 J/m² from those of liquid drops, mostly read at second hand, where 0.45 was allowed and predicting none gives 0.94. Under half of the large changes had the right sign. The drops' works were divided by 0.78, for temperature. A real drop lies on the products of its reaction, while this film lies on the unreacted crystal. The angle was not scored, and the height and any barrier are unchecked.", "properties": {}}, "no_result": "A structure did not settle.", "run_times": ["search of a film's placings with PET-MAD (108 atoms): 138 s on 16 vCPUs (AMD EPYC).", "r²SCAN+rVV10 relaxation of a slab, 11 runs (36 to 108 atoms): 3,945 to 6,618 s each on 16 vCPUs (AMD EPYC, Intel Xeon).", "r²SCAN+rVV10 relaxation of a slab (72 atoms): 66 s on 16 vCPUs (Intel Xeon)."]}